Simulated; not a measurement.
{"formula": "La3AsPO", "space_group": "P2_1/m", "property": "relaxed structure and formation energy", "method": {"name": "r²SCAN+rVV10", "program": "dft"}, "notes": ["A learned potential took the relaxation's first steps, and DFT finished it. No distortion of lower symmetry was looked for, except any that an order of spins or orbitals brings, so the crystal may be unstable against one.", "The hull is built from a list of measured and predicted phases of these elements, in the same method. Most of those were relaxed by a learned potential and then loosely by DFT, which in a few left the potential's cell as it was.", "The states at the Fermi level are averaged over about 0.1 eV.", "A label such as La1 counts that element's sites, in the structure's order.", "Our list of phases has no other structure of this formula, so none was compared."], "caution": "Some of these results are doubtful; see the notes after them.", "structure": {"cell": {"a": 8.72, "b": 4.177, "c": 9.095, "beta": 100.53}, "sites": [["La", "2e", 0.0856, 0.25, 0.3307], ["La", "2e", 0.3207, 0.25, 0.9869], ["La", "2e", 0.6058, 0.25, 0.3538], ["As", "2e", 0.666, 0.25, 0.7151], ["P", "2e", 0.1546, 0.25, 0.6583], ["O", "2e", 0.5886, 0.25, 0.0894]], "relaxed_in": "r²SCAN+rVV10", "before_relaxation": {"source": "a calculated one from the Alexandria database", "space_group": "P2_1/m", "cell": {"a": 8.739, "b": 4.19, "c": 9.153, "beta": 100.58}, "sites": [["La", "2e", 0.0862, 0.25, 0.3342], ["La", "2e", 0.3213, 0.25, 0.9862], ["La", "2e", 0.6058, 0.25, 0.3536], ["As", "2e", 0.6675, 0.25, 0.7154], ["P", "2e", 0.1545, 0.25, 0.6591], ["O", "2e", 0.5886, 0.25, 0.0893]]}}, "values": {"formation_energy_eV_per_atom": -2.23, "energy_above_hull_meV_per_atom": 33, "cohesive_energy_eV_per_atom": 5.92, "band_gap_eV": 0.0, "states_at_fermi_level_per_eV_per_atom": 0.36, "unenhanced_sommerfeld_coefficient_mJ_per_K2_per_mol_of_atoms": 0.85, "density_g_per_cm3": 5.49, "volume_Å3_per_atom": 27.14, "magnetic_order": "ferromagnetic", "kind_of_order_is_decided_in_this_method": false, "net_moment_μB_per_formula_unit": 0.21, "dimensions_of_bonding": 3, "is_polar": false, "nearest_neighbours_Å": {"La–O": 2.35, "La–P": 2.93, "La–As": 3.09}, "neighbours": {"La1": "3 P (1 at 2.93 and 2 at 2.97 Å) and 2 As at 3.09 Å [LaP₃As₂ square pyramid]", "La2": "3 O (1 at 2.35 and 2 at 2.38 Å), 1 P at 3.07 Å and 2 As at 3.41 Å", "La3": "1 O at 2.38 Å, 2 P at 2.97 Å and 3 As (2 at 3.14 and 1 at 3.23 Å) [LaOP₂As₃ octahedron, angles 83 to 100°]", "As": "7 La at 3.09 to 3.41 Å", "P": "6 La (1 at 2.93, 4 at 2.97 and 1 at 3.07 Å)", "O": "4 La (1 at 2.35 and 3 at 2.38 Å)"}, "shortest_distances_of_other_pairs_Å": {"La–La": 3.73}, "lowest_mixture_of_other_formulas": [{"formula": "La7AsP5", "space_group": "Cmcm", "share_of_atoms": 0.433, "formation_energy_eV_per_atom": -1.694, "structure_is_from": "Alexandria"}, {"formula": "LaAs", "space_group": "Fm-3m", "share_of_atoms": 0.267, "formation_energy_eV_per_atom": -1.834, "structure_is_from": "the Materials Project"}, {"formula": "La2O3", "space_group": "P-3m1", "share_of_atoms": 0.167, "formation_energy_eV_per_atom": -3.738, "structure_is_from": "the Materials Project"}, {"formula": "LaO", "space_group": "Fm-3m", "share_of_atoms": 0.133, "formation_energy_eV_per_atom": -3.13, "structure_is_from": "the Materials Project"}], "energy_above_that_mixture_meV_per_atom": 33}, "notes_on_the_results": {"notes": ["Through its 2 As and 3 P, La1 shares edges with 9 La, and corners with 9 La (La–P/As–La 100 to 180°). Through its 2 As, 1 P and 3 O, La2 shares a face with 1 La, edges with 7 La, and corners with 9 La (La–P/As–La 100 to 164°). Through its 3 As, 2 P and 1 O, La3 shares a face with 1 La, edges with 10 La, and corners with 8 La (La–As/P–La 119 to 180°).", "The formation energy is relative to double hcp La, grey As, black P (measured enthalpies usually start from red P or else from white P, which lies higher) and O₂ molecules.", "The magnetic order is undecided, since no order with opposed spins was tried. DFT often gives a metal weak moments that the real one lacks, so this one's may not be real."], "on_the_method": {"known_error": "On compounds with a large volume per atom in our tests, it missed measured formation enthalpies by 0.06 eV per atom and volumes by 1.7% on average. Its competing phases and elements may have used any of our builds. Put on one zero, their energies agreed within 0.13 meV per atom in nine of ten, but about one magnetic run in fifty ended in another state."}}, "run_times": {"relaxation_and_ground_state": ["The learned potential PET-MAD, first guess at the structure, which DFT may not use (12 atoms): 11 s on 4 vCPUs (AMD EPYC).", "r²SCAN+rVV10 single point (12 atoms, 36 k-points, spin-polarised): 30 s on 4 vCPUs (AMD EPYC).", "r²SCAN+rVV10 single point, 4 runs (12 atoms): from 7 s (100 k-points, light settings) to 58 s (300 k-points, spin-polarised) on 16 vCPUs (AMD EPYC), summing to 99 s.", "r²SCAN+rVV10 relaxation (12 atoms, 140 k-points, spin-polarised, 6 steps): 63 s on 16 vCPUs (AMD EPYC).", "r²SCAN+rVV10 single point with band energies (12 atoms, 300 k-points, bands at 221 k-points, spin-polarised): 84 s on 16 vCPUs (AMD EPYC).", "Together these used 68 vCPU-minutes."]}}